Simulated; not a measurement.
{"formula": "Tl2BaTa2O7", "space_group": "I4/mmm", "property": "Bader charges", "method": {"name": "r²SCAN, with Bader's analysis of the density", "program": "our DFT code", "known_error": "In our tests on over 100 crystals, our DFT code's and VASP's mean charges of an element differed by 0.01 e in the median, and by about 0.3 e at most, in perchlorates, where our DFT code's match a calculation with all the electrons."}, "notes": ["Sites are numbered by element in the order of the structure's list, and are given only where an element's atoms differ by 0.05 e or more.", "A Bader charge is not an oxidation state: in a salt it's usually smaller, and in an alloy it also counts how the atoms share the space.", "Our own script averages the atoms' charges, and gives any maximum of the density on a bond between two like atoms of a non-metal or metalloid to those atoms.", "The values leave out spin–orbit coupling.", "The remaining notes are on the crystal's structure and ground state.", "The gap in r²SCAN is typically 20 to 30% too narrow, by our tests."], "structure": {"cell": {"a": 4.001, "c": 23.264}, "sites": [["Tl", "4e", 0, 0, 0.1951], ["Ba", "2a", 0, 0, 0], ["Ta", "4e", 0, 0, 0.4066], ["O", "2b", 0, 0, 0.5], ["O", "4e", 0, 0, 0.327], ["O", "8g", 0, 0.5, 0.0861]], "relaxed_in": "r²SCAN", "starting_structure": "a calculated one, made by putting other elements into a structure from the Materials Project or the Crystallography Open Database and relaxing it with the learned potential PET-OMat"}, "values": {"mean_charges_e": {"Tl": 0.77, "Ba": 1.58, "Ta": 2.98, "O": -1.3}, "charges_of_unlike_sites_e": {"O1": -1.4, "O2": -1.2, "O3": -1.32}, "mean_basin_volumes_Å3": {"Tl": 27.4, "Ba": 20.3, "Ta": 9.1, "O": 13.3}}, "ground_state": {"method": "r²SCAN", "program": "our DFT code", "energy_above_hull_meV_per_atom": 0, "magnetic_order": "none"}, "run_times": {"this_property": ["Our DFT code, r²SCAN single point with Bader charges (12 atoms, 243 k-points): 25 s on 4 vCPUs (Intel Xeon)."]}}